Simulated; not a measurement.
{"formula": "Hf2AgZn16", "space_group": "R3m", "property": "Bader charges", "method": {"name": "r²SCAN, with Bader's analysis of the density", "program": "our DFT code", "known_error": "In our tests on over 100 crystals, our DFT code's and VASP's mean charges of an element differed by 0.01 e in the median, and by about 0.3 e at most, in perchlorates, where our DFT code's match a calculation with all the electrons."}, "notes": ["Sites are numbered by element in the order of the structure's list, and are given only where an element's atoms differ by 0.05 e or more.", "A Bader charge is not an oxidation state: in a salt it's usually smaller, and in an alloy it also counts how the atoms share the space.", "Our own script averages the atoms' charges, and gives any maximum of the density on a bond between two like atoms of a non-metal or metalloid to those atoms.", "Electrons between the atoms, as in an electride, count as an atom's unless the density has a maximum there.", "The values leave out spin–orbit coupling."], "structure": {"cell": {"a": 8.709, "c": 12.777}, "sites": [["Hf", "3a", 0, 0, 0], ["Hf", "3a", 0, 0, 0.3229], ["Ag", "3a", 0, 0, 0.5641], ["Zn", "3a", 0, 0, 0.7717], ["Zn", "9b", 0.1608, 0.8392, 0.1469], ["Zn", "9b", 0.168, 0.832, 0.4961], ["Zn", "9b", 0.1735, 0.8265, 0.8449], ["Zn", "18c", 0.0302, 0.3632, 0.3293]], "relaxed_in": "r²SCAN", "starting_structure": "a calculated one from the Alexandria database"}, "values": {"mean_charges_e": {"Hf": 1.48, "Ag": -0.5, "Zn": -0.15}, "charges_of_unlike_sites_e": {"Zn1": -0.1, "Zn2": -0.17, "Zn3": -0.08, "Zn4": -0.2, "Zn5": -0.17}, "mean_basin_volumes_Å3": {"Hf": 16.8, "Ag": 18.3, "Zn": 14.2}}, "ground_state": {"method": "r²SCAN", "program": "our DFT code", "energy_above_hull_meV_per_atom": 20, "magnetic_order": "none"}, "run_times": {"this_property": ["Our DFT code, r²SCAN single point with Bader charges (19 atoms, 400 k-points): 22 s on 16 vCPUs (AMD EPYC)."]}}